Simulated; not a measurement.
{"formula": "Pd4Pt5Cu2", "space_group": "C2/m", "property": "optical response and colour of a metal", "method": {"name": "r²SCAN", "program": "dft", "known_error": "In our tests on 21 metals, its reflectance near 633 nm missed the measured one by 4 percentage points in the median, but by 19 to 28 in copper, TiN and AuAl₂, and in an earlier test by 38 in VN."}, "notes": ["The spectrum is that of independent particles, without local fields or spin–orbit coupling. The free electrons' damping isn't calculated, but taken as 0.1 eV. The transitions between bands are smeared by 0.1 eV, and their lifetimes, which would smooth peaks and dips, are left out.", "A reflectance is a flat surface's at normal incidence, and the colour is that of its mirror reflection in daylight. They and ε are means over polarisations. The film is free-standing and has that mean ε, and the sunlight is AM1.5G. The sphere is far smaller than the wavelength, and a value for a range is a mean over photon energy.", "The lowest plasmon is taken as the first energy at which ε₁ rises through zero with an ε₂ under 2, or under 5 if that zero is sharp."], "values": {"unscreened_plasma_energy_of_free_electrons_eV": 3.72, "least_unscreened_plasma_energy_over_polarisations_eV": 3.38, "polarisation_of_plasmon_and_onset": "in the direction in which the crystal conducts best", "lowest_plasmon_eV": null, "interband_onset_eV": null, "reflectance_percent": {"450 nm": 66, "550 nm": 72, "633 nm": 75, "650 nm": 76}, "permittivity_at_633_nm": {"ε1": -20, "ε2": 22}, "interband_ε2": {"0.5 eV": 205, "0.75 eV": 124, "1 eV": 71, "1.25 eV": 46, "1.5 eV": 33, "2 eV": 20, "3 eV": 12, "5 eV": 4.6}, "plasmonic_quality_−ε1/ε2_at_633_nm": 0.93, "colour_CIELAB": {"L*": 88, "a*": 0, "b*": 5, "C*": 5}, "sunlight_absorbed_by_an_opaque_piece_percent": 24, "daylight_through_a_10_nm_film_percent": 20, "width_of_hyperbolic_range_eV": 0.0, "absorption_of_a_small_sphere_in_water_um2_per_um3": {"400 to 700 nm": 13, "700 to 1350 nm": 2.3}, "mean_interband_ε2_from_800_to_2500_nm": 87}, "structure": {"cell": {"a": 13.996, "b": 3.871, "c": 6.115, "beta": 105.43}, "sites": [["Pd", "4i", 0.1824, 0, 0.8995], ["Pd", "4i", 0.4545, 0, 0.2813], ["Pt", "2a", 0, 0, 0], ["Pt", "4i", 0.2726, 0, 0.3687], ["Pt", "4i", 0.3676, 0, 0.817], ["Cu", "4i", 0.0885, 0, 0.4524]], "relaxed_in": "r²SCAN", "starting_structure": "a calculated one from the Alexandria database"}, "ground_state": {"method": "r²SCAN", "program": "dft", "energy_above_hull_meV_per_atom": 20, "magnetic_order": "none"}, "notes_on_the_results": {"notes": ["The free electrons' plasma energy is 3.72 eV (4.2 nearly perpendicular to the ab plane, 3.6 along b and 3.4 at 6° from a). The plasmon is given for light polarised in the direction in which the crystal conducts best. That polarisation's ε₁ first rises through zero at 7.60 eV, but with an ε₂ of 3.0 that is too damped to count as a plasmon. With such a loss a zero counts only if its width is under a fifth of its energy, and this one's width is 5.52 eV. That polarisation has no plasmon up to 24 eV.", "For light polarised in the direction in which the crystal conducts best, the ε₂ of the transitions between bands is already over 1 at 0.3 eV, the lowest energy that is looked at, so no onset is given.", "The absorption of a small sphere of it in water has no strong, clear peak between 0.5 and 5 eV, but rises to 111 μm² per μm³ by 5 eV. The sphere's plasmon needs ε₁ near −3.5 and a small ε₂.", "From 7.22 eV to 7.62 eV, ε₁ is negative for one polarisation and positive for another. But to count as hyperbolic it has to be larger in size than ε₂ in both, and no such range is 0.05 eV wide. Within that stretch it comes nearest at 7.48 eV, where ε is −0.15 + 3.1i at 44° from c and 0.15 + 3.1i at 28° from a."]}, "run_times": {"this_property": ["r²SCAN single point with independent-particle optics (11 atoms, 432 k-points, 197 bands, k·p interpolation between the k-points): 86 s on 16 vCPUs (AMD EPYC)."]}}